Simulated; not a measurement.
{"formula": "C18H17Cl2NO5", "space_group": "P1", "property": "band gap under pressure", "method": {"name": "r²SCAN+rVV10, from cells of slightly less and more volume with the shape and atoms relaxed, at 0 K", "program": "dft", "known_error": "In our tests of r²SCAN on nine mostly stiff crystals without moments, the gap's dE/d ln V was on average 1.0 eV from the measured one and its dE/dP 7 meV per GPa, though a soft crystal's error per GPa can be many times that."}, "notes": ["Its molecules, chains or layers are only weakly bound to one another, so the modulus, and any slope per GPa, is rough."], "caution": "The crystal's structure or ground state is in some doubt; see the notes after the results.", "values": {"gap_slope_with_pressure_meV_per_GPa": -218, "gap_slope_with_log_volume_eV": 2.49, "least_direct_gap_slope_with_log_volume_eV": 2.49, "hydrostatic_bulk_modulus_GPa": 11.4}, "structure": {"cell": {"a": 4.815, "b": 6.432, "c": 14.66, "alpha": 89.31, "beta": 79.65, "gamma": 75.73}, "sites": [["C", "1a", 0, 0, 0], ["C", "1a", -0.0122, 0.1116, 0.1639], ["C", "1a", 0.0248, 0.0445, 0.2613], ["C", "1a", 0.0568, 0.9256, 0.0942], ["C", "1a", 0.0792, 0.4474, 0.8429], ["C", "1a", 0.1075, 0.2634, 0.7904], ["C", "1a", 0.2723, 0.4163, 0.4505], ["C", "1a", 0.3039, 0.5528, 0.5187], ["C", "1a", 0.4079, 0.4302, 0.3593], ["C", "1a", 0.4725, 0.6995, 0.4961], ["C", "1a", 0.5757, 0.5778, 0.3364], ["C", "1a", 0.6103, 0.7132, 0.4048], ["C", "1a", 0.6943, 0.6377, 0.7643], ["C", "1a", 0.7192, 0.4544, 0.712], ["C", "1a", 0.7938, 0.8712, 0.3834], ["C", "1a", 0.8334, 0.8362, 0.8841], ["C", "1a", 0.8713, 0.6344, 0.8302], ["C", "1a", 0.9245, 0.2699, 0.7268], ["H", "1a", -0.0343, 0.1882, 0.3071], ["H", "1a", 0.0076, 0.8071, 0.4028], ["H", "1a", 0.1602, 0.0842, 0.9671], ["H", "1a", 0.1376, 0.3036, 0.4679], ["H", "1a", 0.2186, 0.446, 0.8933], ["H", "1a", 0.2508, 0.958, 0.2632], ["H", "1a", 0.1908, 0.55, 0.5895], ["H", "1a", 0.2676, 0.1178, 0.7994], ["H", "1a", 0.382, 0.3265, 0.3053], ["H", "1a", 0.4962, 0.8058, 0.5495], ["H", "1a", 0.5371, 0.7842, 0.7542], ["H", "1a", 0.5843, 0.4525, 0.6607], ["H", "1a", 0.6792, 0.5893, 0.2651], ["H", "1a", 0.6907, 1.0216, 0.424], ["H", "1a", 0.7601, 0.1958, 0.1652], ["H", "1a", 0.7807, 0.105, 0.0069], ["H", "1a", 0.9204, 0.8188, 0.1218], ["O", "1a", 0.0226, 0.8154, 0.9423], ["O", "1a", 0.1276, 0.9112, 0.6886], ["O", "1a", 0.6532, 1.0012, 0.8758], ["O", "1a", 0.8304, 0.9127, 0.2871], ["O", "1a", 0.7703, 0.0759, 0.6227], ["N", "1a", -0.0574, 0.0722, 0.6753], ["Cl", "1a", 0.194, 0.3066, 0.1273], ["Cl", "1a", 0.4263, 0.7639, 0.0854]], "relaxed_in": "r²SCAN+rVV10", "starting_structure": "a measured one from the Crystallography Open Database"}, "ground_state": {"method": "r²SCAN+rVV10", "program": "dft", "energy_above_hull_meV_per_atom": 326, "band_gap_eV": 1.63, "magnetic_order": "none"}, "notes_on_the_results": {"notes": ["With 2% less and more volume (steps of 0.02 in ln V), and the shape and atoms relaxed, the pressure changes by +0.25 and −0.21 GPa, which is a bulk modulus of 11.4 GPa. Each 1% of volume changes a by 0.31%, b by 0.40% and c by 0.24%, and the angles too.", "The r²SCAN+rVV10 gap changes by −50 meV when squeezed and by +49 meV when stretched, so dE/d ln V is 2.49 eV and dE/dP is −218.2 meV per GPa.", "The gap stays direct, so the least direct gap has nearly the same slope.", "The remaining notes are on the crystal's structure and ground state.", "The crystal's relaxation moved far from the starting structure.", "Its volume ends 8% smaller than in the measured structure from which it began. The calculation leaves out thermal and zero-point expansion.", "In our tests on crystals of molecules, so narrow a gap in r²SCAN+rVV10 was typically 25 to 40% narrower than HSE06's, which may itself be too narrow."]}, "run_times": {"this_property": ["r²SCAN+rVV10 relaxation in a fixed cell, 11 runs (43 atoms, 96 k-points): from 20 s (1 step) to 3.0 min (9 steps) on 16 vCPUs, summing to 20 min.", "r²SCAN+rVV10 single point with band energies, 3 runs (43 atoms, 24 k-points): from 18 s (bands at 48 k-points) to 32 s (bands at 52 k-points) on 16 vCPUs (Intel Xeon), summing to 76 s.", "Together these used 5.8 vCPU-hours."]}}